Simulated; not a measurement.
{"step": "SiHI3* → SiHI2* + I*", "face": "Mo₅Si₃(110)", "about": "Part of a network of reactions for the thermal atomic layer deposition of Mo5Si3 on itself. The slab was cut from the crystal at rev-vdW-DF2's lattice (a = 9.661, c = 4.905 Å), and is 6.8 Å thick, with its lowest 39% of atoms held and Si outermost. In rev-vdW-DF2 it had the lowest surface energy of 18 endings of 3 low-index faces that aren't polar, each in its smallest cell, at chemical potentials midway between those of the film's equilibria with its two neighbouring solids. In rev-vdW-DF2's tests of this slab with Cl, CO and an adatom, a finer k-mesh than the energies' moved an energy of adsorption by up to 0.01 eV (0.7%), a wider cell (where the site was the same) by 0.010 eV (0.5%), and more held layers by 0.11 eV (5.8%), where the percentages are of those energies' mean size.", "method": "Plane-wave PAW DFT in our DFT code. rev-vdW-DF2 made the structures and vibrations, from starts that learned potentials proposed, and r²SCAN+rVV10, optB88-vdW and RPBE are single points on those structures. optB88-vdW is close kin to rev-vdW-DF2, so their agreement shows little, and RPBE has no dispersion, so it binds large fragments too weakly. A star marks what is adsorbed. Each fragment is alone in its cell on a clean face, where a film that grows is crowded and rough. Energies are electronic, with no zero-point energy unless they say so. The slab is Mo30Si24, with its lowest 21 atoms held, in a cell of 1.01 nm² by 25 Å, with a dipole correction. Its k-mesh is 2×2 shifted for structures and 3×3 for energies, which are extrapolated from a Gaussian smearing of 0.2 eV. Each energy had a search for lower electronic states. rev-vdW-DF2's also tested for a magnet, and the other methods have spin only where it found one. Wavenumbers are with the slab held still, so by the reduced mass the stretch of a bond to one of its atoms is too low, by up to about half where that atom is much the lighter. Reactants and products are each at their lowest found, and apart, from runs that aren't among those timed here. For a metal complex that any cycle doses, a whole silane, H2, O2, O3 and N2O, that is only among the forms in which it lands from the gas. Free molecules and solids were relaxed in rev-vdW-DF2 too, in cells and meshes of their own, and each method has one cutoff for them and the slab. Atoms count as bonded within 1.22 times the sum of their covalent radii plus 0.1 Å, and hollows of different stacking aren't told apart.", "search": "The learned potential PET-MAD began 18 scans and 40 guesses with the bonds half made, and refined the lowest, which it also tried at 24 other places. Another learned potential climbed from 32 copies of the lowest tops. DFT tried 2 of the lowest paths, and a lower one may exist. Moves between sites and conformers are taken to be faster than the step. One calculator jumped between all these structures, which is the likely cause of any warning on its trajectory's energy.", "known_errors": ["Against 15 barriers of small molecules on Ru, Rh, Ir and NiAl, derived from measurements (three are those of functionals that match molecular beams, one of them RPBE), the mean absolute error was 0.41 eV (46% of the mean size) in rev-vdW-DF2, 0.50 (55%) in r²SCAN+rVV10, 0.35 (39%) in optB88-vdW and 0.16 (18%) in RPBE. On average rev-vdW-DF2 put the 7 from the gas 0.56 eV (77%) too low, the 5 splittings on the surface 0.29 eV (31%) too low and the 3 recombinations 0.28 eV (22%) too high. In rev-vdW-DF2, 29 differences between them of over 0.2 eV (0.87 on average) were 58% off, and 86% had the right sign. So rev-vdW-DF2 missed our pass mark (0.2 eV and 25%, with differences under 50% off and 85% right in sign). RPBE met it. Trends between faces are barely tested. No measured case had a halogen, a precursor or a large ligand, or was on Mo or a silicide.", "A random 162 steps were searched again on PET-MAD alone, about three times as hard and from another seed. In rev-vdW-DF2 its top was over 0.1 eV lower (about 14% of a typical barrier) in 24, and that much higher in 11. Only 10 of the lower ones were converged saddles that lead to the products, and those were at most 0.5 eV lower.", "As a test of the program alone, VASP made r²SCAN+rVV10 single points on the same structures for 1099 steps of smaller fragments without spin. Its barriers differed from our DFT code's by a mean 0.004 eV (0.6% of their mean size), and by at most 0.03."], "outcome": "The top is a saddle that was converged on DFT's forces, with a negative curvature along its mode. DFT relaxations from its two sides gave the structures before and after it. Those could stop at 0.05 eV/Å, so either may be a shelf and no true minimum. It's the highest point of a path of several stages, not all of which DFT followed. The reactants are still whole on both sides of this saddle, so it only changes how they're bound. A further search went on from there towards the products, and its top lies 1.14 eV lower in rev-vdW-DF2.", "reaction_energy_eV": {"rev-vdW-DF2": -2.34, "r²SCAN+rVV10": -2.42, "optB88-vdW": -2.29, "RPBE": -2.07, "range": "0.35 eV, 15% of their mean size (0.13 eV without RPBE)", "signs": "agree"}, "in_rev-vdW-DF2": {"apart": {"SiHI3*": "I to 2 Mo", "I*": "I to 2 Mo", "SiHI2*": "Si to 2 Mo; H to 1 Mo"}, "along_the_path": {"before": {"eV_against_the_top_on_the_structures_mesh": -0.04, "parting_Si2–I4_Å": 2.64, "bonded": "I to 2 Mo"}, "top": {"eV_against_the_top_on_the_structures_mesh": 0.0, "parting_Si2–I4_Å": 2.77, "bonded": "I to 2 Mo"}, "after": {"eV_against_the_top_on_the_structures_mesh": -1.67, "parting_Si2–I4_Å": 2.77, "bonded": "I to 2 Mo (×2); Si to 1 Si"}}, "at_the_top": {"bonds_to_the_slab_Å": {"I4–Mo(s)": [2.79, 2.8]}, "own_bonds_Å": {"I1–Si2": 2.49, "Si2–H3": 1.5, "Si2–I4": 2.77, "Si2–I5": 2.47}, "bader_charge_e": -0.16, "bader_charges_e": {"I1": -0.39, "Si2": 1.51, "H3": -0.61, "I4": -0.24, "I5": -0.43}, "work_function_eV": {"clean": 4.92, "with_it": 4.43}, "d_band_centre_of_the_bonded_atoms_when_clean_eV": -0.32, "largest_move_of_a_slab_atom_Å": 0.12, "wavenumbers_cm-1": "27i 12 23 29 30 55 70 85 111 155 294 351 589 664 2095", "structure_Å": "I1 0.00 0.00 2.64; Si2 -2.30 0.83 3.11; H3 -2.19 1.65 4.36; I4 -3.77 2.56 1.53; I5 -3.87 -1.01 3.65; Mo(s) -2.64 3.40 -0.90; Mo(s) -4.51 1.39 -0.89"}}, "notes": ["SiHI3* is taken as it lands from the gas, with no full bond from its Si to the slab. A form with one may be much lower, and may be the one in which it lands on another face.", "In RPBE the reactant lies above the free molecule at this structure, so that method's rates here mean little."], "doubts": ["Some of these results are doubtful; see the notes after them."], "notes_on_the_results": {"doubts": ["On PET-MAD the molecule broke as it landed in 23 of 112 tries, so it probably also has a faster way to split than this one."]}, "run_times": ["a search for a fragment's poses with the learned potential PET-MAD (59 atoms): 527 s on 16 vCPUs (AMD EPYC).", "a search for a step's saddles with the learned potential PET-MAD, 2 runs (59 atoms): 957 to 987 s each on 16 vCPUs (AMD EPYC, Intel Xeon).", "rev-vdW-DF2 search for a saddle and its ends in our DFT code, with the learned potential PET-MAD choosing the steps, 3 runs (59 atoms): 411 to 1,619 s each on 16 vCPUs (AMD EPYC, Intel Xeon).", "rev-vdW-DF2 relaxation of a slab in our DFT code (54 atoms): 20 s on 16 vCPUs (AMD EPYC).", "rev-vdW-DF2 single point on a slab in our DFT code, with a search for lower electronic states, 3 runs (54 to 59 atoms): 17 to 521 s each on 16 vCPUs (AMD EPYC, Intel Xeon).", "r²SCAN+rVV10 single point on a slab in our DFT code, with a search for lower electronic states, 2 runs (54 to 59 atoms): 51 to 184 s each on 16 vCPUs (AMD EPYC, Intel Xeon).", "optB88-vdW single point on a slab in our DFT code, with a search for lower electronic states, 2 runs (54 to 59 atoms): 41 to 62 s each on 16 vCPUs (Intel Xeon).", "RPBE single point on a slab in our DFT code, with a search for lower electronic states, 2 runs (54 to 59 atoms): 41 to 67 s each on 16 vCPUs (Intel Xeon).", "searches for saddles and their ends with a learned potential, and not DFT (59 atoms): 30 s on one shared H100.", "rev-vdW-DF2 force constants of an adsorbate by finite differences in our DFT code (59 atoms): 460 s on 16 vCPUs (Intel Xeon)."]}